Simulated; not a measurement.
{"formula": "Hf4AgIn5", "space_group": "P4/mmm", "property": "electric field gradients and quadrupole couplings", "method": {"name": "r²SCAN", "program": "dft", "known_error": "In our tests on 74 crystals, 83 quadrupole couplings of various elements lay typically 10% from the measured ones, and within 25% four times in five, though small ones can be far off."}, "notes": ["The gradients are for atoms at rest. Vzz is the tensor's principal value of largest size. A coupling is the size of eQVzz/h, for the isotope's tabulated quadrupole moment Q (Stone, IAEA, INDC(NDS)-0833, 2021). A site's number counts its element's sites in the structure's order.", "Spin–orbit coupling is left out, which can move the gradients at and beside Hf and In. In our tests it moved some heavy elements' by next to nothing, and Bi's in Bi₂Se₃ by over half."], "caution": "Some of these results are doubtful; see the notes after them.", "values": {"sites": {"Hf1": {"Vzz_1e21_V_per_m2": 17.8, "asymmetry": 0.0, "isotope": "177Hf", "quadrupole_coupling_size_MHz": 1446, "highest_NQR_line_MHz": 310}, "Hf2": {"Vzz_1e21_V_per_m2": 16.1, "asymmetry": 0.0, "isotope": "177Hf", "quadrupole_coupling_size_MHz": 1311, "highest_NQR_line_MHz": 281}, "Ag": {"Vzz_1e21_V_per_m2": 0.86, "asymmetry": 0.0}, "In1": {"Vzz_1e21_V_per_m2": -13.8, "asymmetry": 0.0, "Vzz_axis": "along c", "isotope": "115In", "quadrupole_coupling_size_MHz": 258, "highest_NQR_line_MHz": 43.0}, "In2": {"Vzz_1e21_V_per_m2": -2.7, "asymmetry": 0.0, "Vzz_axis": "along c", "isotope": "115In", "quadrupole_coupling_size_MHz": 50.5, "highest_NQR_line_MHz": 8.41}, "In3": {"Vzz_1e21_V_per_m2": -13.6, "asymmetry": 0.0, "Vzz_axis": "along c", "isotope": "115In", "quadrupole_coupling_size_MHz": 255, "highest_NQR_line_MHz": 42.5}}}, "structure": {"cell": {"a": 3.119, "c": 21.61}, "sites": [["Hf", "2g", 0, 0, 0.194], ["Hf", "2g", 0, 0, 0.3979], ["Ag", "1a", 0, 0, 0], ["In", "1d", 0.5, 0.5, 0.5], ["In", "2h", 0.5, 0.5, 0.0937], ["In", "2h", 0.5, 0.5, 0.2963]], "relaxed_in": "r²SCAN", "starting_structure": "a calculated one from the Alexandria database"}, "ground_state": {"method": "r²SCAN", "program": "dft", "energy_above_hull_meV_per_atom": 23, "magnetic_order": "none"}, "notes_on_the_results": {"notes": ["By Löwdin's projections, In1's p orbital along the axis of Vzz holds 0.95 electrons, and the two across it 0.72 each on average; In2's p orbital along the axis of Vzz holds 0.89 electrons, and the two across it 0.76 each on average; In3's p orbital along the axis of Vzz holds 0.95 electrons, and the two across it 0.72 each on average. These counts move charge from anions to cations, so they compare only between sites with like neighbours, and to about 0.03 electron. In our tests such counts followed large changes of a gradient, but not always those of about 10%.", "At Hf1, Hf2 and Ag, a coarser mesh of k-points may change the gradient by up to a quarter, or by 0.04 × 10²¹ V/m² where it is small."]}, "run_times": {"this_property": ["r²SCAN single point with electric field gradients, 2 runs (10 atoms): 16 s (900 k-points) and 25 s (2,028 k-points) on 16 vCPUs (AMD EPYC).", "r²SCAN single point (10 atoms, 484 k-points): 47 s on 4 vCPUs (AMD EPYC).", "Together these used 14 vCPU-minutes."]}}